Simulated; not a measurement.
{"formula": "Ba3In2WO9", "space_group": "P-3m1", "property": "Seebeck coefficient against doping and temperature", "of": {"carriers": "holes"}, "method": {"name": "Boltzmann equation at a constant relaxation time, on HSE06's bands with spin–orbit coupling, as our own script fitted them to its levels and r²SCAN's", "program": "The DFT code and BoltzTraP2 26.3.1", "known_error": "In our only tests with gaps over 1 eV in r²SCAN, on three oxides and TiCoSb, whose gaps reach 2.2 eV, it fell short of all 14 measured coefficients, typically by a third."}, "notes": ["BoltzTraP2 interpolated the bands from 119 k-points that symmetry leaves distinct, and misses further points near the edges by about 2 meV.", "Each mass is that of one parabolic band with as many holes and the same conductivity or Seebeck coefficient.", "While one sign of carrier conducts, the coefficient depends on how the relaxation time changes with energy, and not on its length. The second set of values has scattering in proportion to the density of states, which in doped crystals missed measurements by more, nearly always falling short, and sometimes had the wrong sign.", "Doping only moves the Fermi level in the static crystal's bands, which is crude at 10²¹ per cm³. Phonon drag and polarons are left out, and whether the crystal can be so doped or so heated isn't calculated.", "The remaining notes are on the crystal's structure and ground state.", "The gap in r²SCAN is typically 20 to 30% too narrow, by our tests."], "caution": "Some of these results are doubtful; see the notes after them.", "values": {"net_doping_per_cm3": [1e+18, 1e+19, 1e+20, 1e+21], "seebeck_coefficient_microvolt_per_K": {"300 K": [668, 471, 288, 151], "600 K": [788, 589, 392, 202], "900 K": [821, 623, 425, 226]}, "seebeck_coefficient_with_scattering_by_density_of_states_microvolt_per_K": {"300 K": [538, 342, 162, 94], "600 K": [706, 508, 317, 169], "900 K": [788, 590, 394, 216]}, "seebeck_coefficient_by_axis_microvolt_per_K": {"a": {"300 K": [668, 472, 288, 150], "600 K": [788, 589, 393, 202], "900 K": [821, 623, 425, 226]}, "c": {"300 K": [655, 459, 285, 176], "600 K": [784, 586, 390, 195], "900 K": [816, 618, 420, 220]}}, "conductivity_over_relaxation_time_1e18_per_ohm_m_s": {"300 K": [0.01, 0.1, 0.95, 8.4], "600 K": [0.0088, 0.088, 0.87, 8.6], "900 K": [0.0083, 0.083, 0.83, 8.1]}, "conductivity_over_relaxation_time_by_axis_1e18_per_ohm_m_s": {"a": {"300 K": [0.015, 0.15, 1.4, 12], "600 K": [0.013, 0.13, 1.3, 13], "900 K": [0.012, 0.12, 1.2, 12]}, "c": {"300 K": [0.00075, 0.0074, 0.067, 0.61], "600 K": [0.00064, 0.0064, 0.064, 0.63], "900 K": [0.00059, 0.0059, 0.059, 0.57]}}, "fermi_level_below_the_valence_band_top_eV": {"300 K": [-0.13, -0.07, 0.0, 0.08], "600 K": [-0.33, -0.21, -0.09, 0.05], "900 K": [-0.55, -0.37, -0.19, 0.01]}, "conductivity_mass_in_electron_masses": {"300 K": [2.8, 2.8, 3.0, 3.3], "600 K": [3.2, 3.2, 3.2, 3.3], "900 K": [3.4, 3.4, 3.4, 3.5]}, "seebeck_mass_in_electron_masses": {"300 K": [3.9, 3.9, 4.3, 6.1], "600 K": [4.9, 4.9, 4.9, 4.9], "900 K": [4.2, 4.2, 4.2, 4.0]}, "highest_power_factor_over_relaxation_time_1e10_W_per_m_K2_s": {"300 K": 19, "600 K": 35, "900 K": 42}, "doping_at_that_power_factor_per_cm3": {"300 K": 1e+21, "600 K": 1e+21, "900 K": 1e+21}, "seebeck_coefficient_at_that_power_factor_microvolt_per_K": {"300 K": 151, "600 K": 202, "900 K": 226}, "gap_of_these_bands_eV": 3.77}, "structure": {"cell": {"a": 5.891, "c": 7.215}, "sites": [["Ba", "1a", 0, 0, 0], ["Ba", "2d", "1/3", "2/3", 0.3129], ["In", "2d", "1/3", "2/3", 0.8325], ["W", "1b", 0, 0, 0.5], ["O", "3e", 0.5, 0, 0], ["O", "6i", 0.1552, 0.8448, 0.6522]], "relaxed_in": "r²SCAN", "starting_structure": "a calculated one from the Materials Project"}, "ground_state": {"method": "r²SCAN", "program": "dft", "energy_above_hull_meV_per_atom": 8, "magnetic_order": "none"}, "notes_on_the_results": {"notes": ["The bands are r²SCAN's, corrected by a fit to HSE06's own levels at 36 k-points. Near the edges the fit misses a point that is left out of it by about 2 meV, on average.", "The bands have a gap of 3.77 eV, against a gap of 2.76 eV in r²SCAN with spin–orbit coupling.", "Within 0.3 eV of their top, the valence bands have maxima at Γ (one valley), at Γ (one valley, 0.06 eV lower) and at A (one valley, 0.29 eV lower). Valleys with a barrier of under 15 meV between them count as one.", "The values without an axis are for grains of all orientations side by side. It can conduct under 5% as well along c as it does at best, so the coefficient there is of little use.", "The highest power factor is sought among the dopings of 10¹⁷ to 10²¹ per cm³ that give the coefficient the carriers' own sign, and leave the Fermi level within 0.5 eV of the gap. At 300, 600 and 900 K it is still rising at one of those limits.", "The remaining notes are on the crystal's structure and ground state.", "The crystal lies 8 meV per atom above another structure of this formula, one from the Materials Project in space group Immm."]}, "run_times": {"this_property": ["r²SCAN+SOC single point with band energies, 5 runs (15 atoms, 4×4×4 k-mesh): from 10 s (bands at 6 k-points) to 72 s (bands at 108 k-points) on 16 vCPUs (Intel Xeon), summing to 2.3 min.", "Gaussian-process model of a hybrid's correction to the bands, 3 runs: 1 s each on 4 vCPUs (Intel Xeon), summing to 3 s.", "HSE06+SOC single point with band energies, 2 runs (15 atoms, 18 k-points, light settings): 3.2 min (bands at 12 k-points) and 5.0 min (bands at 18 k-points) on 16 vCPUs (Intel Xeon).", "BoltzTraP2, band interpolation and Boltzmann transport (15 atoms, 11 bands, 119 irreducible k-points): 5 s on 4 vCPUs (Intel Xeon).", "BoltzTraP2, band interpolation and search for valleys (15 atoms, 11 bands, 119 irreducible k-points): 2 s on 4 vCPUs (Intel Xeon).", "Together these used 2.8 vCPU-hours."]}}